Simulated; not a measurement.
{"formula": "W0.25Mo0.75B", "space_group": "I4_1/amd", "property": "random alloy", "of": {"alloy": "W1-xMoxB", "x": 0.75}, "method": {"name": "r²SCAN on a special quasirandom cell of 64 atoms, at 0 K and without the entropy of mixing", "program": "The DFT code, and icet 4.0 for the arrangement", "known_error": "We have no test on such alloys, and in our tests on eight alloys of two metals, the mixing energy missed the measured or fitted one by 17 meV per atom on average, and by 48 in Cu–Au."}, "notes": ["Neither end member was found to have moments, and the cell was calculated without spin.", "The formation energy is relative to bcc Mo, bcc W and α-rhombohedral B."], "structure": {"origin_choice": 2, "cell": {"a": 3.119, "c": 16.94}, "sites": [[{"W": 0.25, "Mo": 0.75}, "8e", 0, 0.25, 0.0719], ["B", "8e", 0, 0.25, 0.2195]], "relaxed_in": "r²SCAN", "starting_structure": "one between the relaxed WB and MoB, both begun in the structure of WB, which is a measured one from the Crystallography Open Database"}, "values": {"mixing_energy_meV_per_atom": -4.8, "interaction_parameter_eV_per_shared_site": -0.051, "formation_energy_eV_per_atom": -0.493, "density_g_per_cm3": 10.38, "volume_Å3_per_atom": 10.3, "volume_above_vegards_law_percent": 0.0}, "ground_state": {"method": "r²SCAN", "program": "dft", "energy_above_hull_meV_per_atom": 0}, "notes_on_the_results": {"notes": ["The mixing energy takes the end members on the cell's own k-points, and would be −5.3 meV per atom with them on their usual meshes. In our tests on small cells of metals, the k-points left errors of up to 4 meV per atom in the mixing energy.", "The structure is the supercell's average, in WB's symmetry, and the atoms lie up to 0.01 Å from its sites. A learned potential took the relaxation's first steps, and DFT finished it.", "Another structure of this formula, one from OQMD in space group Imm2, lies 1 meV per atom above the crystal, which counts as a tie, and has nearly the same volume."]}, "run_times": {"this_property": ["r²SCAN single point, 12 runs (8 atoms): from 6 s (100 k-points, spin-polarised) to 36 s (512 k-points, spin-polarised, light settings) on 4 vCPUs, summing to 3.2 min.", "r²SCAN single point (64 atoms, 150 k-points): 3.8 min on 16 vCPUs (AMD EPYC).", "r²SCAN relaxation, 2 runs (8 atoms, 576 k-points): 10 s (5 steps) and 29 s (7 steps) on 4 vCPUs.", "r²SCAN relaxation (64 atoms, 72 k-points, 5 steps): 7.1 min on 16 vCPUs (AMD EPYC).", "r²SCAN single point with band energies, 2 runs (8 atoms, 675 k-points, bands at 255 k-points): 11 to 14 s each on 4 vCPUs (Intel Xeon).", "r²SCAN single point with density of states (8 atoms, 243 k-points, 1,944-point k-mesh for the density of states): 5 s on 4 vCPUs (Intel Xeon).", "r²SCAN+SOC single point with density of states (8 atoms, 243 k-points, 1,944-point k-mesh for the density of states): 17 s on 16 vCPUs (Intel Xeon).", "The learned potential PET-MAD, first guess at the structure, which DFT may not use (8 atoms): 8 s on 4 vCPUs (AMD EPYC).", "The learned potential PET-MAD, relaxations of the shaken end members, with the choice of their supercell (64 atoms): 22 s on 4 vCPUs (Intel Xeon).", "icet and the learned potential PET-MAD, search for a special quasirandom structure, and its relaxation to start DFT from (64 atoms): 26 s on 4 vCPUs (Intel Xeon).", "Together these used 3.3 vCPU-hours.", "Of these, the runs added for a random alloy's supercell (methods run: r²SCAN, a learned potential) used 3.2 vCPU-hours.", "A calculation may also rest on runs that weren't added for it.", "Its runs, timed or not, include those on its pure end members."]}}